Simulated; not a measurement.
{"formula": "SeO2", "space_group": "Pmc2_1", "property": "spin–orbit splittings at the band edges", "method": {"name": "r²SCAN with spin–orbit coupling", "program": "dft", "known_error": "In our tests on 11 semiconductors with no atom heavier than tellurium, r²SCAN's split-off energies were typically 5% under the measured ones (in Carrier and Wei, arXiv:cond-mat/0403409), while its gaps are usually too narrow, and its spin splittings have had only one test against measurement (Sakano et al., arXiv:1205.3005)."}, "notes": ["The bands, and so the gap, were made self-consistent with spin–orbit coupling, with no atom moved.", "Coordinates of k are in the reciprocal axes of the conventional cell.", "The remaining notes are on the crystal's structure and ground state.", "The gap in r²SCAN+rVV10 is typically 20 to 30% too narrow, by our tests."], "caution": "The crystal's structure or ground state is in some doubt; see the notes after the results.", "structure": {"cell": {"a": 5.081, "b": 4.497, "c": 14.603}, "sites": [["Se", "2a", 0, 0.0251, 0], ["Se", "2a", 0, 0.4576, 0.2522], ["Se", "2b", 0.5, 0.1651, 0.6892], ["Se", "2b", 0.5, 0.4122, 0.9418], ["O", "2a", 0, 0.1024, 0.2322], ["O", "2a", 0, 0.3265, 0.474], ["O", "2b", 0.5, 0.0255, 0.5863], ["O", "2b", 0.5, 0.4429, 0.3397], ["O", "4c", 0.2489, 0.4408, 0.669], ["O", "4c", 0.2501, 0.1365, 0.9195]], "relaxed_in": "r²SCAN+rVV10", "starting_structure": "a calculated one from the Materials Project"}, "values": {"r²SCAN_gap_without_the_coupling_eV": 4.09, "r²SCAN_gap_with_the_coupling_eV": 4.07, "valence_top_at": "near k = (0.5, 0.14, 0)", "conduction_bottom_at": "near k = (0, 0.05, 0)", "valence_spin_splitting_meV": 5, "conduction_spin_splitting_meV": 10}, "ground_state": {"method": "r²SCAN+rVV10", "program": "dft", "energy_above_hull_meV_per_atom": 5, "magnetic_order": "none"}, "notes_on_the_results": {"notes": ["Without the coupling, neither edge is a threefold level that lies clear of the other bands, so no split-off energy is given.", "Spins at the valence edge: the band's two branches lie 4.9 meV apart. The edge lies 0.189 Å⁻¹ from the zone-boundary point k = (0.5, 0, 0), where time reversal makes them meet, and 34 meV higher than the band there. That is more than the splitting, so the edge has been moved by something else, and no Rashba coefficient describes it.", "Spins at the conduction edge: the band's two branches lie 9.6 meV apart. The edge lies 0.073 Å⁻¹ from Γ, where time reversal makes them meet, and 16 meV lower than the band there. That is more than the splitting, so the edge has been moved by something else, and no Rashba coefficient describes it. Close to Γ the band's branches part by 2αk, with α of 0.36 eV Å along [0 1 0], 0.13 along [1 0 0], and next to nothing at right angles to both, which doesn't count as the edge's.", "The remaining notes are on the crystal's structure and ground state.", "The crystal lies 5 meV per atom above another structure of this formula, a measured one (COD 9008418) in space group P4_2/mbc."]}, "run_times": {"this_property": ["r²SCAN single point (24 atoms, 32 k-points): 10 s on 4 vCPUs (AMD EPYC).", "r²SCAN single point (24 atoms, 120 k-points): 11 s on 16 vCPUs (AMD EPYC).", "r²SCAN single point with band energies (24 atoms, 32 k-points, bands at 59 k-points): 15 s on 16 vCPUs (AMD EPYC).", "r²SCAN single point with band energies, 2 runs (24 atoms, 32 k-points): 19 s (bands at 11 k-points) and 20 s (bands at 7 k-points) on 4 vCPUs (AMD EPYC).", "r²SCAN+SOC single point with band energies (24 atoms, 32 k-points, with a search for the band edges): 11 min on 16 vCPUs (AMD EPYC).", "Together these used 3.2 vCPU-hours."]}}